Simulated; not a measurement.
{"formula": "Cu4TiTe4", "space_group": "I-42m", "property": "surface energy and band edges", "of": {"face": "(1 0 1)", "terminations": ["Cu, with Te at 0.63 Å beneath it as cut", "Te, with Cu at 0.78 Å beneath it as cut"]}, "method": {"name": "r²SCAN on a slab", "program": "dft"}, "notes": ["The slab's two sides differ, so its energy and stress are their means, and any pair of numbers is in the order of the terminations.", "The slab is bare and stoichiometric. A learned potential (PET-OMat) chose its cut.", "The values leave out spin–orbit coupling.", "The remaining notes are on the crystal's structure and ground state.", "r²SCAN puts Cu's and Ag's filled d levels too high, so such a compound's gap is typically 0.6 to 1.1 eV too narrow, and can close."], "caution": "Some of these results are doubtful; see the notes after them.", "values": {"mean_surface_energy_J_per_m2": null, "ionisation_energy_eV": null, "electron_affinity_eV": null}, "structure": {"cell": {"a": 5.959, "c": 12.052}, "sites": [["Cu", "4c", 0, 0.5, 0], ["Cu", "4e", 0, 0, 0.2367], ["Ti", "2a", 0, 0, 0], ["Te", "8i", 0.2426, 0.2426, 0.3745]], "relaxed_in": "r²SCAN", "starting_structure": "a calculated one, made by putting other elements into a structure from the Materials Project or the Crystallography Open Database and relaxing it with the learned potential PET-OMat", "slab": {"atoms": 36, "thickness_A": 21.4, "surface_cell": {"a": 5.96, "b": 7.35, "gamma": 113.9}}}, "ground_state": {"method": "r²SCAN", "program": "dft", "energy_above_hull_meV_per_atom": 0, "magnetic_order": "none"}, "notes_on_the_results": {"notes": ["As cut, the slab has an electric field inside, from a polar cut or from charge that passes between its sides, and it wasn't relaxed. Another termination of this face needn't have one. Such a field tilts a slab's levels, and makes its energy depend on its thickness. So its figures are unreliable, and none is given as a value.", "The cut breaks 10.0 Cu–Te (2.59 to 2.63 Å) bonds per nm², besides 2.5 Cu–Ti (2.98 Å) contacts, for the two new faces together."], "on_the_method": {"known_error": "None applies, since it gives no value."}}, "run_times": {"this_property": ["The learned potential PET-OMat, first guess at the structure, which DFT may not use (9 atoms): 16 s on 4 vCPUs (Intel Xeon).", "The learned potential PET-OMat, screening and relaxations of candidate slabs, 3 runs (at most 128 atoms): from 33 s (1 face) to 6.0 min (12 faces) on 16 vCPUs (AMD EPYC), summing to 7.4 min.", "r²SCAN relaxation in a fixed cell, 3 runs (cell with vacuum): from 26 s (27 atoms, 9 k-points, 4 steps) to 6.9 min (54 atoms, 6 k-points, 5 steps) on 4 vCPUs (Intel Xeon), summing to 9.2 min.", "r²SCAN relaxation in a fixed cell, 5 runs (cell with vacuum): from 16 s (36 atoms, 9 k-points, 2 steps) to 1.7 min (72 atoms, 6 k-points, 4 steps) on 16 vCPUs, summing to 5.1 min.", "r²SCAN single point, 14 runs: from 5 s (9 atoms, 4×4×4 k-mesh) to 13 min (9 atoms, 1,040 k-points) on 4 vCPUs, summing to 28 min.", "r²SCAN single point, 9 runs (cell with vacuum): from 19 s (54 atoms, 3 k-points) to 2.5 min (36 atoms, 80 k-points) on 16 vCPUs (AMD EPYC), summing to 8.9 min.", "r²SCAN single point with band energies, 4 runs (cell with vacuum): from 33 s (36 atoms, 16 k-points, bands at 17 k-points) to 4.0 min (72 atoms, 6 k-points, bands at 17 k-points) on 16 vCPUs (AMD EPYC), summing to 10 min.", "r²SCAN single point with band energies, 2 runs (9 atoms, bands at 1 k-point): 9 s (75 k-points) and 13 s (32 k-points) on 4 vCPUs (Intel Xeon).", "HSE06 single point with band energies (9 atoms, 75 k-points, bands at 8 k-points): 34 s on 16 vCPUs (AMD EPYC).", "HSE06 single point, 4 runs (cell with vacuum): from 65 s (27 atoms, 9 k-points) to 3.7 min (54 atoms, 4 k-points) on 16 vCPUs (AMD EPYC), summing to 8.4 min.", "Together these used 13 vCPU-hours.", "These runs were for 5 cuts of its faces together."]}}